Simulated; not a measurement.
{"formula": "Hf3MnB7", "space_group": "Cmcm", "property": "orbital make-up of the electronic states", "method": {"name": "r²SCAN, with Löwdin's projections of the states", "program": "our DFT code", "known_error": "In our tests on 61 crystals, our DFT code and VASP agreed within 0.05 eV on a centre and 1 point on a share nine times in ten, but another choice of orbitals often changes a share by 10 to 60% of itself, and typically moves a centre by 0.1 eV, or by 0.3 for an early metal's d and 0.7 for a metal's p."}, "notes": ["Our DFT code projects the states on free atoms' orbitals, made orthogonal by Löwdin's method, and our own script averages over energy, so counts and shares are approximate.", "A shell's centre is the mean energy of the middle 80% of its filled states, over all its element's atoms, and its marks are the means around their 10% and 90% points. Its count includes its share of the bonds, so a formally empty shell has one too.", "Energies are from the Fermi level, and states are counted down to −12 eV, or −17 for Hf 5d and B 2p. A shell may have gaps between its marks, so its centre is a mean and needn't be a level. Weight in a distant band can pull a mark far out, and the centre too.", "Densities of states are of both spins, and are converged to about 5%, except beside narrow peaks and in dips. Those at the Fermi level are averaged over about 0.1 eV, so beside a steep edge they take in its tail.", "The rest of the states lies in shells that aren't named, such as most elements' outer s, or in no orbital, as between the atoms. Most metals' empty p shells aren't projected on, so their neighbours' counts and shares take in part of that weight.", "These states are calculated without spin–orbit coupling, which would split Hf 5d.", "The remaining notes are on the crystal's structure and ground state.", "r²SCAN can give a metal moments that are too large, or that the real one lacks, and can choose the wrong order."], "caution": "The crystal's structure or ground state is in some doubt; see the notes after the results.", "structure": {"cell": {"a": 3.234, "b": 14.756, "c": 8.964}, "sites": [["Hf", "4c", 0, 0.2474, 0.25], ["Hf", "8f", 0, 0.1068, 0.5551], ["Mn", "4c", 0, 0.0488, 0.25], ["B", "4c", 0, 0.4417, 0.25], ["B", "8f", 0, 0.2733, 0.5326], ["B", "8f", 0, 0.3677, 0.6514], ["B", "8f", 0, 0.4835, 0.5931]], "relaxed_in": "r²SCAN", "starting_structure": "a calculated one from the Alexandria database"}, "values": {"filled_shells": {"Hf 5d": {"electrons_per_atom": 3.0, "centre_eV": -3.88, "lower_mark_eV": -9.5, "upper_mark_eV": -0.9}, "Mn 3d": {"electrons_per_atom": 5.7, "centre_eV": -2.93, "lower_mark_eV": -6.1, "upper_mark_eV": -0.7}, "B 2p": {"electrons_per_atom": 2.5, "centre_eV": -5.28, "lower_mark_eV": -10.1, "upper_mark_eV": -2.5}}, "states_at_the_fermi_level_per_eV_per_atom": 0.2, "mean_states_per_eV_per_atom_in_ranges_from_the_fermi_level": {"−1.5 to 0 eV": 0.21, "−0.3 to 0 eV": 0.18, "0 to 0.3 eV": 0.22, "0 to 1.5 eV": 0.28}, "shares_at_the_fermi_level_percent": {"Hf 5d": 42, "Mn 3d": 33, "B 2p": 22, "the rest": 3}, "states_at_the_fermi_level_per_eV_per_atom_of_its_element": {"Hf 5d": 0.31, "Mn 3d": 0.73, "B 2p": 0.068}}, "ground_state": {"method": "r²SCAN", "program": "our DFT code", "energy_above_hull_meV_per_atom": 83, "magnetic_order": "ferromagnetic", "kind_of_order_is_decided_in_this_method": false}, "notes_on_the_results": {"notes": ["Within 1.5 eV of the Fermi level the density of states, per eV and atom and averaged over about 0.1 eV, is highest (0.39) at +0.65 eV. Within 1.5 eV of the Fermi level it is lowest (0.15) at −1.05 eV.", "The remaining notes are on the crystal's structure and ground state.", "The magnetic order is undecided, since the lowest states are too close to rank with confidence."]}, "run_times": {"this_property": ["Our DFT code, r²SCAN single point with density of states (22 atoms, 484 k-points, 3,528-point k-mesh for the density of states, spin-polarised): 9.8 min on 16 vCPUs (Intel Xeon)."]}}